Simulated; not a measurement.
{"formula": "Cs2KSnF8", "space_group": "P2/m", "property": "orbital make-up of the electronic states", "method": {"name": "r²SCAN, with Löwdin's projections of the states", "program": "our DFT code", "known_error": "In our tests on 61 crystals, our DFT code and VASP agreed within 0.05 eV on a centre and 1 point on a share nine times in ten, but another choice of orbitals often changes a share by 10 to 60% of itself, and typically moves a centre by 0.1 eV, or by 0.3 for an early metal's d and 0.7 for a metal's p."}, "notes": ["Our DFT code projects the states on free atoms' orbitals, made orthogonal by Löwdin's method, and our own script averages over energy, so counts and shares are approximate.", "A shell's centre is the mean energy of the middle 80% of its filled states, over all its element's atoms, and its marks are the means around their 10% and 90% points. Its count includes its share of the bonds, so a formally empty shell has one too.", "What a shell has below the lowest energy that is counted, as in the 2s bands of N, O and F, is left out, so its count can be short.", "Energies are from the valence-band top, and states are counted down to −12 eV, or −17 for Cs 5p, K 3p and Sn 5s. A shell may have gaps between its marks, so its centre is a mean and needn't be a level. Weight in a distant band can pull a mark far out, and the centre too.", "The shares of the highest filled and the lowest empty state are means over any states that are degenerate with them. Those within 0.3 eV can differ, since a flatter band nearby can outweigh that state.", "The rest of the states lies in shells that aren't named, such as most elements' outer s, or in no orbital, as between the atoms. Most metals' empty p shells aren't projected on, so their neighbours' counts and shares take in part of that weight.", "The empty d shell of Cs isn't projected on, so the other atoms' shares take in part of that weight.", "These states are calculated without spin–orbit coupling, which would split Cs 5p and Sn 5p.", "The remaining notes are on the crystal's structure and ground state.", "Where the moments lie on non-metals, the gap in r²SCAN can be far narrower than a hybrid functional's.", "r²SCAN can choose the wrong magnetic order, or give one to a crystal that really has none."], "caution": "The crystal's structure or ground state is in some doubt; see the notes after the results.", "values": {"filled_shells": {"Cs 5p": {"electrons_per_atom": 5.9, "centre_eV": -4.37, "lower_mark_eV": -4.9, "upper_mark_eV": -2.9}, "K 3p": {"electrons_per_atom": 6.0, "centre_eV": -9.76, "lower_mark_eV": -9.9, "upper_mark_eV": -9.7}, "Sn 5s": {"electrons_per_atom": 0.5, "centre_eV": -5.01, "lower_mark_eV": -5.3, "upper_mark_eV": -4.2}, "Sn 5p": {"electrons_per_atom": 0.7, "centre_eV": -2.63, "lower_mark_eV": -3.0, "upper_mark_eV": -2.0}, "F 2p": {"electrons_per_atom": 5.6, "centre_eV": -1.13, "lower_mark_eV": -3.2, "upper_mark_eV": -0.3}}, "shares_within_0.3_eV_of_the_valence_band_top_percent": {"F 2p": 97, "the rest": 3}, "shares_within_0.3_eV_of_the_conduction_band_bottom_percent": {"F 2p": 95, "the rest": 5}, "shares_of_the_highest_filled_state_percent": {"F 2p": 92, "the rest": 8}, "shares_of_the_lowest_empty_state_percent": {"F 2p": 97, "the rest": 3}, "other_spins_edge_below_the_valence_band_top_eV": 0.07, "other_spins_edge_above_the_conduction_band_bottom_eV": 3.9, "top_and_bottom_have_opposite_spins": false}, "structure": {"cell": {"a": 5.127, "b": 8.109, "c": 6.147, "beta": 96.09}, "sites": [["Cs", "2i", 0, 0.2595, 0], ["K", "1g", 0.5, 0, 0.5], ["Sn", "1h", 0.5, 0.5, 0.5], ["F", "2m", -0.009, 0, 0.3403], ["F", "2n", 0.1505, 0.5, 0.3354], ["F", "4o", 0.4154, 0.3198, 0.7016]], "relaxed_in": "r²SCAN", "starting_structure": "a calculated one from the Alexandria database"}, "ground_state": {"method": "r²SCAN", "program": "our DFT code", "energy_above_hull_meV_per_atom": 74, "magnetic_order": "ferromagnetic", "kind_of_order_is_decided_in_this_method": false}, "notes_on_the_results": {"notes": ["The highest energy at which Cs 5p holds most of the states is −3.90 eV, and the next band begins 0.30 eV above that. The highest energy at which K 3p holds most of the states is −9.60 eV, and the next band begins 4.20 eV above that.", "The remaining notes are on the crystal's structure and ground state.", "The magnetic order is undecided, since the lowest states are too close to rank with confidence.", "The gap depends on the order: in r²SCAN and on the same k-points, another state, with opposed spins and no net moment, has a gap that is 0.06 eV wider."]}, "run_times": {"this_property": ["Our DFT code, r²SCAN single point with density of states (12 atoms, 60 k-points, 693-point k-mesh for the density of states, spin-polarised): 21 s on 16 vCPUs (AMD EPYC)."]}}